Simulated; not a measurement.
{"formula": "Na4Rh3IrS8", "space_group": "R-3m", "property": "relaxed structure and formation energy", "method": {"name": "r²SCAN", "program": "dft", "known_error": "On compounds other than oxides and halides in our tests, it missed measured formation enthalpies by 0.06 eV per atom and volumes by 1.6% on average. Its competing phases and elements may have used any of our builds. Put on one zero, their energies agreed within 0.13 meV per atom in nine of ten, but about one magnetic run in fifty ended in another state."}, "notes": ["A learned potential took the relaxation's first steps, and DFT finished it. No distortion of lower symmetry was looked for, except any that an order of spins or orbitals brings, so the crystal may be unstable against one.", "The values with spin–orbit coupling rest on a further run, with no atom moved. All the others leave it out.", "The hull is built from a list of measured and predicted phases of these elements, in the same method. Most of those were relaxed by a learned potential and then loosely by DFT, which in a few left the potential's cell as it was.", "In our tests the cohesive energies of 22 transition metals missed by 0.4 eV per atom on average, and a compound carries its elements' errors in proportion.", "A label such as Na1 counts that element's sites, in the structure's order.", "The formation energy is relative to bcc Na, fcc Rh, fcc Ir and orthorhombic S₈.", "Our list of phases has no other structure of this formula, so none was compared."], "caution": "Some of these results are doubtful; see the notes after them.", "values": {"formation_energy_eV_per_atom": -0.91, "energy_above_hull_meV_per_atom": 11, "cohesive_energy_eV_per_atom": 4.12, "band_gap_eV": 1.04, "density_g_per_cm3": 4.99, "volume_Å3_per_atom": 17.68, "magnetic_order": "none", "formation_energy_with_spin_orbit_eV_per_atom": -0.911, "band_gap_with_spin_orbit_eV": 1.0, "dimensions_of_bonding": 3, "is_polar": false, "nearest_neighbours_Å": {"Ir–S": 2.4, "Rh–S": 2.4, "Na–S": 2.84}, "neighbours": {"Na1": "6 S at 2.85 Å [NaS₆ octahedron, angles 79 to 101°]", "Na2": "6 S (2 at 2.84 and 4 at 2.85 Å) [NaS₆ octahedron, angles 79 to 101°]", "Rh": "6 S (4 at 2.40 and 2 at 2.41 Å) [RhS₆ octahedron, angles 82 to 98°]", "Ir": "6 S at 2.40 Å [IrS₆ octahedron, angles 82 to 98°]", "S1": "3 Rh at 2.41 Å and 3 Na at 2.84 Å", "S2": "1 Ir at 2.40 Å, 2 Rh at 2.40 Å and 3 Na at 2.85 Å"}, "shortest_distances_of_other_pairs_Å": {"Na–Na": 3.62, "Rh–Rh": 3.62, "Rh–Ir": 3.62, "Na–Rh": 3.75, "Na–Ir": 3.75}, "lowest_mixture_of_other_formulas": [{"formula": "NaRhS2", "space_group": "P-3m1", "share_of_atoms": 0.75, "formation_energy_eV_per_atom": -0.941, "structure_is_from": "Alexandria"}, {"formula": "NaIrS2", "space_group": "P-3m1", "share_of_atoms": 0.25, "formation_energy_eV_per_atom": -0.864, "structure_is_from": "OQMD"}], "energy_above_that_mixture_meV_per_atom": 11}, "structure": {"cell": {"a": 7.237, "c": 18.708}, "sites": [["Na", "3a", 0, 0, 0], ["Na", "9e", 0.5, 0, 0], ["Rh", "9d", 0.5, 0, 0.5], ["Ir", "3b", 0, 0, 0.5], ["S", "6c", 0, 0, 0.2306], ["S", "18h", 0.1665, 0.8335, 0.5633]], "relaxed_in": "r²SCAN", "before_relaxation": {"source": "a calculated one from the Alexandria database", "space_group": "R-3m", "cell": {"a": 7.314, "c": 18.712}, "sites": [["Na", "3a", 0, 0, 0], ["Na", "9e", 0.5, 0, 0], ["Rh", "9d", 0.5, 0, 0.5], ["Ir", "3b", 0, 0, 0.5], ["S", "6c", 0, 0, 0.2297], ["S", "18h", 0.1663, 0.8337, 0.5624]]}}, "notes_on_the_results": {"notes": ["Through its 6 S, Na1 shares edges with 6 Na and 6 Rh, and corners with 6 Ir. Through its 6 S, Na2 shares edges with 6 Na, 4 Rh and 2 Ir, and corners with 6 Rh. Through its 6 S, Rh shares edges with 6 Na, 4 Rh and 2 Ir, and corners with 6 Na. Through its 6 S, Ir shares edges with 6 Na and 6 Rh, and corners with 6 Na.", "No moments survive from a start with parallel spins.", "Whether the band gap is direct is left open, since the calculated cell is nearly 4 copies of a smaller one, whose bands it folds together.", "At its size, the gap in r²SCAN is typically 20 to 40% too narrow, by our tests, and can be under half the real one."]}, "run_times": {"relaxation_and_ground_state": ["The learned potential PET-MAD, first guess at the structure, which DFT may not use (16 atoms): 11 s on 4 vCPUs (AMD EPYC).", "r²SCAN single point, 3 runs (16 atoms): from 11 s (3×3×3 k-mesh) to 18 s (50 k-points, spin-polarised) on 4 vCPUs (Intel Xeon), summing to 43 s.", "r²SCAN relaxation (16 atoms, 50 k-points, 6 steps): 19 s on 4 vCPUs (Intel Xeon).", "r²SCAN single point with band energies, 2 runs (16 atoms, 50 k-points): 11 s (bands at 16 k-points) and 28 s (bands at 34 k-points) on 4 vCPUs (Intel Xeon).", "r²SCAN+SOC single point with band energies (16 atoms, 3×3×3 k-mesh, bands at 11 k-points): 13 s on 16 vCPUs (Intel Xeon).", "Together these used 11 vCPU-minutes."]}}